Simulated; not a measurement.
{"formula": "LiZnNbO4", "space_group": "P4_322", "property": "the electronic and static permittivities, Born charges and optical vibrations at Γ", "method": {"name": "the dielectric response, starting from the crystal as relaxed in HSE06", "program": "our DFT code", "run_in": "HSE06", "by_quantity": ["birefringence: HSE06, of the electrons alone, at long wavelengths; in size", "refractive index: HSE06, of the electrons alone, at long wavelengths"], "in_general": "Perturbation theory gives the electronic permittivity and, except in most magnets, the Born charges. Where it can't take the ground state's functional, another stands in. Harmonic vibrations give the ions' part. Against measurements, r²SCAN's electronic permittivity was typically 5% off (HSE06's 2%), at worst 31% high or 66% low, and the top frequency 3%. Across 120 crystals, r²SCAN's static permittivity was typically 4% off below 20, and 21% above. Our DFT code gives the electrons' response and force constants. A repeat uses VASP. Our own scripts take slopes where runs give only forces or Berry phases, impose symmetry and sum rules, find the modes, and apply Gonze and Lee's formulas.", "caveats": ["Our DFT code calculated the response to a field and the vibrations at Γ by perturbation theory in HSE06, for the relaxed crystal. The force constants come from a coarser k-mesh than usual, and are corrected by the change that r²SCAN shows between the two. The field's k-mesh was a little too coarse. So the response is corrected by two thirds of the change that r²SCAN shows from that mesh to a converged one, since HSE06's electronic permittivity changed by about that share in our tests.", "Those differ slightly, which adds to the error of any difference between the runs, and can by itself fail a check."]}, "values": {"electronic_permittivity": 3.9, "static_permittivity": 16.3, "refractive_index": 1.975, "birefringence": 0.035, "lowest_optical_vibration_at_Γ_in_cm⁻¹": 88, "highest_vibration_at_Γ_without_the_longitudinal_shift_in_cm⁻¹": 832, "highest_vibration_at_Γ_with_the_longitudinal_shift_in_cm⁻¹": 858}, "structure": {"cell": {"a": 6.078, "c": 8.384}, "sites": [["Li", "4a", 0, 0.2165, 0], ["Zn", "4c", 0.2582, 0.2582, 0.625], ["Nb", "4b", 0.5, 0.2152, 0], ["O", "8d", 0.0196, 0.2651, 0.2541], ["O", "8d", 0.2672, 0.4823, 0.0176]], "relaxed_in": "HSE06", "starting_structure": "a measured one from the Crystallography Open Database"}, "notes_on_the_results": {"notes": ["Our DFT code calculated the response to a field and the vibrations at Γ by perturbation theory in HSE06, for the relaxed crystal. The force constants come from a coarser k-mesh than usual, and are corrected by the change that r²SCAN shows between the two. The field's k-mesh was a little too coarse. So the response is corrected by two thirds of the change that r²SCAN shows from that mesh to a converged one, since HSE06's electronic permittivity changed by about that share in our tests. Uncorrected, its mean is 3.85.", "Electronic permittivity ε∞, with the ions held: 3.86 in the plane of a and b and 3.99 along c, with a mean of 3.90. Well below the gap and above the vibrations, the mean gives a refractive index of 1.975, and the birefringence is 0.035, with the higher index for a field along c.", "Born charges in e, as means over directions: Li +1.09 (principal values +0.84, +0.91 and +1.51), Zn +2.46 (principal values +2.20, +2.44 and +2.75), Nb +5.63 (principal values +4.92, +5.51 and +6.46), O1 −2.18 (principal values −3.69, −1.58 and −1.27), O2 −2.41 (principal values −3.49, −2.48 and −1.26).", "Static permittivity, with the ions free and the cell held: 14.3 in the plane of a and b and 20.4 along c, with a mean of 16.3. Of the 12.4 that the ions add to the mean, 1.69 comes from the vibration at 231 cm⁻¹ (kinetic energy 43% O, 27% Zn, 18% Nb and 11% Li), 1.53 from that at 194 cm⁻¹ (59% O and 38% Zn) and 1.02 from that at 330 cm⁻¹ (63% O, 16% Zn and 12% Nb). The lowest vibration that adds 0.1 or more is at 88 cm⁻¹ (59% Nb, 20% O and 12% Li), and adds 0.31. The polar vibrations' mean frequency, weighted by what each adds and taken over inverse squares, is 216 cm⁻¹.", "Optical vibrations at Γ, without the longitudinal shift, run from 88 to 832 cm⁻¹, and number 81. The lowest one's kinetic energy is 59% Nb, 20% O and 12% Li, and the highest one's 95% O. With the field that a long polar wave brings, the highest frequency in any direction is 858 cm⁻¹, and that vibration's kinetic energy is 86% O."]}, "run_times": {"this_calculation": ["Our DFT code, HSE06 DFPT Γ-point phonons with their ground state (28 atoms, 18 k-points): 7.6 min on 16 vCPUs (AMD EPYC).", "Our DFT code, r²SCAN DFPT Γ-point phonons with their ground state, 2 runs (28 atoms): 28 s (18 k-points) and 47 s (36 k-points) on 16 vCPUs (AMD EPYC).", "Our DFT code, HSE06 single point (28 atoms, 8 k-points): 12 s on 16 vCPUs (AMD EPYC).", "Our DFT code, HSE06 DFPT permittivity and Born charges with their ground state (28 atoms, 8 k-points): 4.4 min on 16 vCPUs (Intel Xeon).", "Our DFT code, r²SCAN DFPT permittivity and Born charges with their ground state (28 atoms, 8 k-points): 61 s on 4 vCPUs (AMD EPYC).", "Our DFT code, r²SCAN DFPT permittivity and Born charges with their ground state (28 atoms, 36 k-points, further k-points of its own for the field's response): 14 s on 16 vCPUs (Intel Xeon).", "Together these used 3.7 vCPU-hours."]}}